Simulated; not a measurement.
{"formula": "KNb(PO4)2", "space_group": "C2/c", "property": "relaxed structure and formation energy", "method": {"name": "r²SCAN", "program": "dft", "known_error": "On oxides and halides in our tests, it missed measured formation enthalpies by 0.07 eV per atom and volumes by 1% on average. Its competing phases and elements may have used one too. Put on one zero, their energies agreed within 0.13 meV per atom in nine of ten, but about one magnetic run in fifty ended in another state."}, "notes": ["A learned potential took the relaxation's first steps, and DFT finished it. No distortion of lower symmetry was looked for, except any that an order of spins or orbitals brings, so the crystal may be unstable against one.", "The hull is built from a list of measured and predicted phases of these elements, in the same method. Most of those were relaxed by a learned potential and then loosely by DFT, which in a few left the potential's cell as it was.", "In our tests the cohesive energies of 22 transition metals missed by 0.4 eV per atom on average, and a compound carries its elements' errors in proportion.", "A label such as O1 counts that element's sites, in the structure's order.", "The formation energy is relative to bcc K, bcc Nb, black P (measured enthalpies usually start from red P or else from white P, which lies higher) and O₂ molecules.", "In a wide-gap oxide of Ti, V, Nb, Ta, Mo or W, the gap in r²SCAN is typically 0 to 15% below the measured edge of absorption, by our tests."], "caution": "Some of these results are doubtful; see the notes after them.", "values": {"formation_energy_eV_per_atom": -2.555, "energy_above_hull_meV_per_atom": 41, "cohesive_energy_eV_per_atom": 5.62, "band_gap_eV": 3.27, "gap_is_direct": false, "least_direct_gap_eV": 3.3, "density_g_per_cm3": 3.13, "volume_Å3_per_atom": 14.25, "magnetic_order": "none", "dimensions_of_bonding": 3, "is_polar": false, "nearest_neighbours_Å": {"P–O": 1.47, "Nb–O": 1.97, "K–O": 2.52}, "neighbours": {"K": "8 O at 2.52 to 3.12 Å", "Nb": "6 O (2 at 1.97 and 4 at 1.98 Å) [NbO₆ octahedron, angles 85 to 97°]", "P": "4 O (1 at 1.47 and 3 at 1.57 Å)", "O1, O2 and O3": "1 P at 1.57 Å, 1 Nb at 1.97 to 1.98 Å (P–O–Nb 142 to 149°) and 1 K at 2.81 to 3.12 Å", "O4": "1 P at 1.47 Å and 1 K at 2.52 Å"}, "shortest_distances_of_other_pairs_Å": {"K–P": 3.27, "K–Nb": 3.83}, "lowest_mixture_of_other_formulas": [{"formula": "NbO(PO4)", "space_group": "P2_1/c", "share_of_atoms": 0.583, "formation_energy_eV_per_atom": -2.694, "structure_is_from": "the Materials Project"}, {"formula": "KPO3", "space_group": "P2_1/c", "share_of_atoms": 0.417, "formation_energy_eV_per_atom": -2.45, "structure_is_from": "the Materials Project"}], "energy_above_that_mixture_meV_per_atom": 38}, "measured": ["Measured on KNbP2O8 (P21/c): volume 14.96 Å³/atom (diffraction)."], "structure": {"cell": {"a": 8.884, "b": 9.235, "c": 9.027, "beta": 112.51}, "sites": [["K", "4e", 0, 0.2411, 0.25], ["Nb", "4e", 0, 0.656, 0.25], ["P", "8f", 0.2397, 0.4341, 0.1294], ["O", "8f", 0.1032, 0.355, 0.9873], ["O", "8f", 0.1483, 0.4957, 0.7292], ["O", "8f", 0.1602, 0.1929, 0.7617], ["O", "8f", 0.165, 0.0375, 0.4227]], "relaxed_in": "r²SCAN", "before_relaxation": {"source": "a calculated one from the Materials Cloud three-dimensional crystals database, as copied in the data set Massive Atomic Diversity", "space_group": "C2/c", "cell": {"a": 8.941, "b": 9.209, "c": 9.063, "beta": 112.79}, "sites": [["K", "4e", 0, 0.2429, 0.25], ["Nb", "4e", 0, 0.656, 0.25], ["P", "8f", 0.2395, 0.4356, 0.1296], ["O", "8f", 0.1031, 0.3555, 0.9864], ["O", "8f", 0.1477, 0.496, 0.7304], ["O", "8f", 0.159, 0.1926, 0.7619], ["O", "8f", 0.1663, 0.0419, 0.4219]]}}, "notes_on_the_results": {"notes": ["Through its 6 O, Nb shares corners with 6 P. Through its 4 O, P shares corners with 3 Nb. That count leaves out K.", "The crystal lies 41 meV per atom above another structure of this formula, one from OQMD in space group C2/m. That structure has a formation energy of −2.595 eV per atom and 15.0 Å³ per atom, and is listed with 12 atoms in its primitive cell. On its own mesh of k-points, that structure's gap is 3.1 eV in r²SCAN.", "Another structure of this formula, a measured one (COD 1530297) in space group P2_1/c, lies 33 meV per atom below the crystal.", "No moments survive from a start with parallel spins.", "The band gap is indirect, from a point near k = (0.58, 0.05, −0.05) to the zone-boundary point k = (0, 1, 0). The least direct gap lies at the zone-boundary point k = (0, 1, 0). Here k is in the reciprocal axes of the conventional cell."]}, "run_times": {"relaxation_and_ground_state": ["The learned potential PET-MAD, first guess at the structure, which DFT may not use (24 atoms): 15 s on 4 vCPUs (AMD EPYC).", "r²SCAN single point, 2 runs (24 atoms): 8 s (32 k-points, spin-polarised) and 13 s (128 k-points) on 16 vCPUs (AMD EPYC).", "r²SCAN relaxation (24 atoms, 32 k-points, 6 steps): 12 s on 16 vCPUs (AMD EPYC).", "r²SCAN single point with band energies, 3 runs (24 atoms, 32 k-points): from 7 s (bands at 15 k-points) to 10 s (bands at 73 k-points) on 16 vCPUs (AMD EPYC), summing to 25 s.", "Together these used 16 vCPU-minutes."]}}